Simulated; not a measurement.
{"formula": "Sr2Rh3Sn4", "space_group": "Fmmm", "property": "electric field gradients and quadrupole couplings", "method": {"name": "r²SCAN", "program": "dft", "known_error": "In our tests on 74 crystals, 83 quadrupole couplings of various elements lay typically 10% from the measured ones, and within 25% four times in five, though small ones can be far off."}, "notes": ["The gradients are for atoms at rest. Vzz is the tensor's principal value of largest size. A coupling is the size of eQVzz/h, for the isotope's tabulated quadrupole moment Q (Stone, IAEA, INDC(NDS)-0833, 2021). A site's number counts its element's sites in the structure's order.", "Spin–orbit coupling is left out, which can move the gradients at and beside Sn. In our tests it moved some heavy elements' by next to nothing, and Bi's in Bi₂Se₃ by over half."], "caution": "Some of these results are doubtful; see the notes after them.", "structure": {"cell": {"a": 5.947, "b": 10.375, "c": 13.569}, "sites": [["Sr", "8i", 0, 0, 0.3757], ["Rh", "4a", 0, 0, 0], ["Rh", "8e", 0.25, 0.25, 0], ["Sn", "16m", 0, 0.1708, 0.1497]], "relaxed_in": "r²SCAN", "starting_structure": "a calculated one from the Alexandria database"}, "values": {"sites": {"Sr": {"Vzz_1e21_V_per_m2": 5.19, "asymmetry": 0.48, "Vzz_axis": "along c (towards a neighbouring Sr)", "isotope": "87Sr", "quadrupole_coupling_size_MHz": 38.2, "highest_NQR_line_MHz": 6.26}, "Rh1": {"Vzz_1e21_V_per_m2": 4.67, "asymmetry": 0.11}, "Rh2": {"Vzz_1e21_V_per_m2": -1.85, "asymmetry": 0.51}, "Sn": {"Vzz_1e21_V_per_m2": -15.8, "asymmetry": 0.25}}}, "ground_state": {"method": "r²SCAN", "program": "dft", "energy_above_hull_meV_per_atom": 116, "magnetic_order": "none"}, "notes_on_the_results": {"notes": ["At Rh1, Rh2 and Sn, a coarser mesh of k-points may change the gradient by up to a quarter, or by 0.04 × 10²¹ V/m² where it is small."]}, "run_times": {"this_property": ["r²SCAN single point with electric field gradients, 2 runs (9 atoms): 8 s (864 k-points) and 14 s (1,920 k-points) on 16 vCPUs (AMD EPYC)."]}}